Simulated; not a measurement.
{"formula": "Ta2Ru3Rh3", "space_group": "Pmmm", "property": "orbital make-up of the electronic states", "method": {"name": "r²SCAN, with Löwdin's projections of the states", "program": "our DFT code", "known_error": "In our tests on 61 crystals, our DFT code and VASP agreed within 0.05 eV on a centre and 1 point on a share nine times in ten, but another choice of orbitals often changes a share by 10 to 60% of itself, and typically moves a centre by 0.1 eV, or by 0.3 for an early metal's d and 0.7 for a metal's p."}, "notes": ["Our DFT code projects the states on free atoms' orbitals, made orthogonal by Löwdin's method, and our own script averages over energy, so counts and shares are approximate.", "A shell's centre is the mean energy of the middle 80% of its filled states, over all its element's atoms, and its marks are the means around their 10% and 90% points. Its count includes its share of the bonds, so a formally empty shell has one too.", "Energies are from the Fermi level, and states are counted down to −12 eV, or −17 for Ta 5d. A shell may have gaps between its marks, so its centre is a mean and needn't be a level. Weight in a distant band can pull a mark far out, and the centre too.", "Densities of states are of both spins, and are converged to about 5%, except beside narrow peaks and in dips. Those at the Fermi level are averaged over about 0.1 eV, so beside a steep edge they take in its tail.", "The rest of the states lies in shells that aren't named, such as most elements' outer s, or in no orbital, as between the atoms. Most metals' empty p shells aren't projected on, so their neighbours' counts and shares take in part of that weight.", "These states are calculated without spin–orbit coupling, which would split Ta 5d."], "caution": "The crystal's structure or ground state is in some doubt; see the notes after the results.", "values": {"filled_shells": {"Ta 5d": {"electrons_per_atom": 3.8, "centre_eV": -3.02, "lower_mark_eV": -5.3, "upper_mark_eV": -0.7}, "Ru 4d": {"electrons_per_atom": 7.2, "centre_eV": -2.61, "lower_mark_eV": -5.0, "upper_mark_eV": -0.6}, "Rh 4d": {"electrons_per_atom": 8.2, "centre_eV": -3.02, "lower_mark_eV": -5.1, "upper_mark_eV": -0.9}}, "states_at_the_fermi_level_per_eV_per_atom": 0.89, "mean_states_per_eV_per_atom_in_ranges_from_the_fermi_level": {"−1.5 to 0 eV": 1.18, "−0.3 to 0 eV": 0.92, "0 to 0.3 eV": 0.7, "0 to 1.5 eV": 0.54}, "shares_at_the_fermi_level_percent": {"Ru 4d": 51, "Rh 4d": 26, "Ta 5d": 11, "the rest": 12}, "states_at_the_fermi_level_per_eV_per_atom_of_its_element": {"Ta 5d": 0.4, "Ru 4d": 1.2, "Rh 4d": 0.62}}, "structure": {"cell": {"a": 3.862, "b": 3.872, "c": 7.734}, "sites": [["Ta", "2q", 0, 0, 0.2491], ["Ru", "1b", 0.5, 0, 0], ["Ru", "1d", 0.5, 0, 0.5], ["Ru", "1e", 0, 0.5, 0], ["Rh", "1g", 0, 0.5, 0.5], ["Rh", "2t", 0.5, 0.5, 0.251]], "relaxed_in": "r²SCAN", "starting_structure": "a calculated one from the Alexandria database"}, "ground_state": {"method": "r²SCAN", "program": "our DFT code", "energy_above_hull_meV_per_atom": 27, "magnetic_order": "ferromagnetic", "kind_of_order_is_decided_in_this_method": false}, "notes_on_the_results": {"notes": ["Within 1.5 eV of the Fermi level the density of states, per eV and atom and averaged over about 0.1 eV, is highest (1.35) at −1.05 eV. Within 1.5 eV of the Fermi level it is lowest (0.27) at the upper end of that range.", "The remaining notes are on the crystal's structure and ground state.", "The magnetic order is undecided, since the lowest states are too close to rank with confidence. DFT often gives a metal weak moments that the real one lacks, so this one's may not be real."]}, "run_times": {"this_property": ["Our DFT code, r²SCAN single point with density of states (8 atoms, 405 k-points, 2,601-point k-mesh for the density of states, spin-polarised): 57 s on 16 vCPUs (AMD EPYC)."]}}